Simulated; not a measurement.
{"molecule": "RhMe(CO)3", "what": "How tricarbonyl(methyl)rhodium ionises, takes up an electron and breaks into ions, in the gas", "formula": "C4H3O3Rh", "ligands": {"Me": "methyl", "CO": "carbonyl"}, "about": "Each species is calculated as one molecule in vacuum, in its lowest form found. Molecules are chosen to fill series, and some have never been made.", "series": ["The ions of MMe(CO)3, in the gas", "The ions of Rh(CO)3X, in the gas", "The ions of RhMe(CO)ₙ, in the gas", "Ions by the loss of Me from MMe(CO)3, in the gas", "Ions by the loss of X from Rh(CO)3X, in the gas", "Ions by the loss of Me from RhMe(CO)ₙ, in the gas", "Ions by the loss of CO from MMe(CO)3, in the gas", "Ions by the loss of CO from Rh(CO)3X, in the gas", "Ions by the loss of CO from RhMe(CO)ₙ, in the gas"], "method": {"program": "PySCF 2.15.1, with density fitting. Our own code converges most of its orbitals, by direct minimisation, moves the atoms, and does some of its sums in a faster order.", "structures": "Relaxed in ωB97X-D3(BJ) and def2-TZVP (def2-SVP on C and H past 12 atoms), with core potentials beyond Kr, and with diffuse s and p functions for an anion. Differences of its forces gave the harmonic vibrations. Hirshfeld's charges and spins rest on spherical, spin-restricted Hartree–Fock atoms in their ground configurations, with fractional fillings.", "search": "A neutral's shapes, conformers and spins were searched with the learned potential OrbMol-v2, and then with DFT. Each ion was relaxed in its likely spins, first in def2-SVP, from the neutral's structure, from forms that the potential proposed and, with up to 8 atoms, from stretched and bent ones. It's the lowest form that any start reached, even if its bonds changed. Other isomers weren't searched for, and may lie lower.", "energies": "Differences of single points on those structures, with all electrons and scalar relativity (X2C), in x2c-TZVPPall with diffuse s, p and d functions (on H, x2c-TZVPall with a diffuse s). Each electronic state is the lowest found in ωB97X-D3(BJ), and the other methods start from it. Open shells are unrestricted, and so is a singlet where that was found to lower it. The main method is ωB97M-V, whose VV10 term is added after convergence, and B2GP-PLYP is a double hybrid. Each species has the spin that is lowest in ωB97M-V, unless all three other functionals put another lower. PBE0, and r²SCAN more so, tend to spread a hole or an extra electron too widely, which makes such ions too stable. An anion counts only if it holds its electron, in ωB97M-V and at its own structure, since the energy of one that doesn't depends on the basis.", "CCSD(T)": "On BHandHLYP's determinant of the same state, in x2c-QZVPPall with diffuse s to f functions (on H, x2c-TZVPPall with diffuse s and p). The empty orbitals are cut to the natural ones with fillings over about 10⁻⁴, and MP2 adds the rest. The valence is correlated, with the outer core of groups 1 to 12 and the filled d shell of groups 13 and 14. It isn't extrapolated to a complete basis.", "shared_terms": "Every method's value includes the same spin–orbit shift, from two-component X2C with Boettger's screening, in a split-valence basis, with 30% exact and 70% non-collinear Slater exchange, whose spin part is scaled where a transition metal's spin would otherwise change. In tests that scaling itself lowered a state by up to 0.14 eV (2% of an ionisation energy), and which states had it isn't recorded. The shift can also miss much of a degenerate level's lowering, which matters most in small radicals of heavy metals. Adiabatic values and thresholds are for 0 K, with the same unscaled zero-point energies. Vertical ones have none. An affinity is positive where the anion lies below the neutral.", "neutrals_whose_search_was_refined_in_PBE0-D3(BJ)_in_dft": ["Rh(CO)3", "CH3", "CO"]}, "checks_against_measurements": ["On 24 measured vertical ionisation energies of transition metals' compounds (d⁰ and d¹⁰ halides and oxides, metallocenes and two carbonyls), ωB97M-V is off by a mean of 0.22 eV (2.3%), which passes the limit of 5% that was set beforehand, as do its trends. It had no case like this one, so this counts as unchecked.", "On 23 measured adiabatic ionisation energies of transition metals' compounds (small oxides, carbonyls, Cp compounds and three monofluorides), ωB97M-V is off by a mean of 0.22 eV (2.9%), which passes the limit of 5% that was set beforehand, as do its trends. It had no case like this one, so this counts as unchecked.", "On 36 measured adiabatic electron affinities of transition metals' compounds (mostly oxides and carbonyls, with only two halides), ωB97M-V is off by a mean of 0.20 eV (9.8%), which passes the limit of 12% that was set beforehand, as do its trends. It had no case like this one, so this counts as unchecked.", "On 14 measured vertical detachment energies (two thirds of them of metal halides' closed-shell anions), ωB97M-V is off by a mean of 0.13 eV (2.7%), but that is too few to judge. It gave no value for 1 more. Its mean signed error is -2.0%, and its largest is 0.22 eV. Its differences between related molecules are 17% off, and 5 of the 5 that are clearly not zero have the right sign. The other methods' mean errors are PBE0-D3(BJ) 11.1% on 14, r²SCAN-D4 15.0% on 14, B2GP-PLYP-D3(BJ) 5.4% on 14, CCSD(T) 1.2% on 14.", "On 16 measured thresholds of dissociative ionisation (of halomethanes, three hydrides and three carbonyls), ωB97M-V is off by a mean of 0.25 eV (2.1%), which passes the limit of 3% that was set beforehand, as do its trends. It had no case like this one, so this counts as unchecked.", "Vertical affinities and the other thresholds have no check of their own."], "check_of_the_search": "120 of these molecules, of up to 25 atoms, were drawn at random and calculated again from other starts, with twice the search. Of 63 main-group ones, 59 kept their ionisation energies and adiabatic affinity within 0.05 eV (about 0.5% of an ionisation energy), and in 1 a value changed by over 0.2 eV or only one search found the ion. Of 57 with a transition metal, 54 kept their ionisation energies and adiabatic affinity within 0.05 eV (about 0.5% of an ionisation energy), and in none a value changed by over 0.2 eV or only one search found the ion.", "check_in_a_second_code": "Psi4 1.11 repeated ωB97M-V's single points for 56 small molecules drawn at random, from its own first guess and with no search for the electronic state. Of 99 adiabatic ionisation energies and affinities, 88 agree within 0.02 eV (about 0.2% of an ionisation energy, or 1% of an affinity), and 9 differ by over 0.1 eV. In 8 of those Psi4's total energies are the higher, as they would be if it stopped in a higher state. The median difference is 0.3 meV. ", "ionisation": {"vertical_ionisation_energy": {"eV": {"ωB97M-V": 8.34, "PBE0-D3(BJ)": 8.4, "r²SCAN-D4": 8.5, "B2GP-PLYP-D3(BJ)": 8.65, "CCSD(T)": 8.49}, "agreement": "They agree on its sign, and span 0.31 eV (4% of ωB97M-V's).", "of_which_eV": {"spin–orbit": -0.02}}, "adiabatic_ionisation_energy": {"eV": {"ωB97M-V": 8.05, "PBE0-D3(BJ)": 8.25, "r²SCAN-D4": 8.42, "B2GP-PLYP-D3(BJ)": 8.49, "CCSD(T)": 8.29}, "agreement": "They agree on its sign, and span 0.44 eV (5% of ωB97M-V's).", "of_which_eV": {"zero-point": 0.01, "spin–orbit": -0.02}}, "the_ion's_relaxation_from_the_neutral's_structure_in_ωB97M-V_eV": -0.3, "the_orbital_that_is_emptied_in_ωB97M-V": {"percent_on": {"Rh 4d": 77, "Rh 5s": 13, "C 2p": 8}, "rms_radius_Å": 1.2, "without_that_electron_it_is_a": "doublet"}}, "attachment": {"vertical_electron_affinity": {"eV": {"ωB97M-V": 0.68, "PBE0-D3(BJ)": 0.89, "r²SCAN-D4": 1.0, "B2GP-PLYP-D3(BJ)": 0.74, "CCSD(T)": 0.69}, "agreement": "They agree on its sign, and span 0.32 eV (47% of ωB97M-V's).", "of_which_eV": {"spin–orbit": 0.0}}, "adiabatic_electron_affinity": {"eV": {"ωB97M-V": 0.84, "PBE0-D3(BJ)": 1.1, "r²SCAN-D4": 1.27, "B2GP-PLYP-D3(BJ)": 1.0, "CCSD(T)": 0.93}, "agreement": "They agree on its sign, and span 0.43 eV (51% of ωB97M-V's).", "of_which_eV": {"zero-point": 0.04, "spin–orbit": 0.0}}, "anion's_vertical_detachment_energy": {"eV": {"ωB97M-V": 1.05, "PBE0-D3(BJ)": 1.24, "r²SCAN-D4": 1.34, "B2GP-PLYP-D3(BJ)": 1.1, "CCSD(T)": 1.04}, "agreement": "They agree on its sign, and span 0.30 eV (29% of ωB97M-V's).", "of_which_eV": {"spin–orbit": 0.0}}, "the_ion's_relaxation_from_the_neutral's_structure_in_ωB97M-V_eV": -0.12, "the_extra_electron's_orbital_in_the_relaxed_anion_in_ωB97M-V": {"percent_on": {"C 2p": 62, "O 2p": 22, "Rh 4d": 4, "beyond the free atoms' filled and partly filled shells": 9}, "rms_radius_Å": 2.4, "without_that_electron_it_is_a": "singlet"}}, "breaking": {"a_threshold_is": "The least energy that an electron has to bring, for two parts at rest in their lowest forms. An ion can appear later than that, since no barrier or rate of breaking is calculated, and attachment happens only at the molecule's resonances, which aren't calculated either. A negative threshold means that the step gives out energy. To break a bond into neutrals or an ion pair, an electron usually has to excite the molecule first, which can take several eV more than the energy given. Only the breaks that are listed were calculated, and another, such as one within a ligand or the loss of H2 or HX, may need less.", "breaks": [{"parts": [{"species": "Rh(CO)3", "name": "tricarbonylrhodium", "spins": {"Rh(CO)3": "doublet", "Rh(CO)3⁺": "singlet", "Rh(CO)3⁻": "singlet"}, "in_ωB97M-V_eV": {"adiabatic ionisation energy": 7.27, "adiabatic electron affinity": 2.15}}, {"species": "CH3", "name": "methyl radical", "spins": {"CH3": "doublet", "CH3⁺": "singlet", "CH3⁻": "singlet"}, "in_ωB97M-V_eV": {"adiabatic ionisation energy": 9.74, "adiabatic electron affinity": 0.05}}], "thresholds": [{"bond dissociation energy at 0 K": "RhMe(CO)3 → Rh(CO)3 + CH3", "eV": {"ωB97M-V": 2.42, "PBE0-D3(BJ)": 2.31, "r²SCAN-D4": 2.2, "B2GP-PLYP-D3(BJ)": 2.4, "CCSD(T)": 2.49}, "agreement": "They agree on its sign, and span 0.29 eV (12% of ωB97M-V's).", "of_which_eV": {"zero-point": -0.22, "spin–orbit": 0.0}}, {"dissociative ionisation": "e⁻ + RhMe(CO)3 → Rh(CO)3⁺ + CH3 + 2 e⁻", "eV": {"ωB97M-V": 9.69, "PBE0-D3(BJ)": 9.83, "r²SCAN-D4": 9.93, "B2GP-PLYP-D3(BJ)": 10.02, "CCSD(T)": 9.89}, "agreement": "They agree on its sign, and span 0.33 eV (3% of ωB97M-V's).", "of_which_eV": {"zero-point": -0.17, "spin–orbit": 0.0}, "dissociation_energy_of_RhMe(CO)3⁺_into_these_in_ωB97M-V_eV": 1.64}, {"dissociative ionisation": "e⁻ + RhMe(CO)3 → Rh(CO)3 + CH3⁺ + 2 e⁻", "eV": {"ωB97M-V": 12.15, "PBE0-D3(BJ)": 12.3, "r²SCAN-D4": 12.36, "B2GP-PLYP-D3(BJ)": 12.17, "CCSD(T)": 12.29}, "agreement": "They agree on its sign, and span 0.21 eV (2% of ωB97M-V's).", "of_which_eV": {"zero-point": -0.18, "spin–orbit": 0.0}, "dissociation_energy_of_RhMe(CO)3⁺_into_these_in_ωB97M-V_eV": 4.1}, {"dissociative attachment": "e⁻ + RhMe(CO)3 → Rh(CO)3⁻ + CH3", "eV": {"ωB97M-V": 0.26, "PBE0-D3(BJ)": 0.0, "r²SCAN-D4": -0.32, "B2GP-PLYP-D3(BJ)": -0.3, "CCSD(T)": 0.1}, "agreement": "They disagree on its sign, and span 0.58 eV (223% of ωB97M-V's).", "of_which_eV": {"zero-point": -0.23, "spin–orbit": 0.0}, "dissociation_energy_of_RhMe(CO)3⁻_into_these_in_ωB97M-V_eV": 1.11}, {"dissociative attachment": "e⁻ + RhMe(CO)3 → Rh(CO)3 + CH3⁻", "eV": {"ωB97M-V": 2.36, "PBE0-D3(BJ)": 2.38, "r²SCAN-D4": 2.34, "B2GP-PLYP-D3(BJ)": 2.45, "CCSD(T)": 2.43}, "agreement": "They agree on its sign, and span 0.11 eV (5% of ωB97M-V's).", "of_which_eV": {"zero-point": -0.25, "spin–orbit": 0.0}, "dissociation_energy_of_RhMe(CO)3⁻_into_these_in_ωB97M-V_eV": 3.21}, {"ion pair": "e⁻ + RhMe(CO)3 → Rh(CO)3⁺ + CH3⁻ + e⁻", "eV": {"ωB97M-V": 9.63, "PBE0-D3(BJ)": 9.9, "r²SCAN-D4": 10.06, "B2GP-PLYP-D3(BJ)": 10.07, "CCSD(T)": 9.83}, "agreement": "They agree on its sign, and span 0.44 eV (5% of ωB97M-V's).", "of_which_eV": {"zero-point": -0.2, "spin–orbit": 0.0}}]}, {"parts": [{"species": "RhMe(CO)2", "name": "dicarbonyl(methyl)rhodium", "spins": {"RhMe(CO)2": "singlet", "RhMe(CO)2⁺": "doublet", "RhMe(CO)2⁻": "doublet"}, "in_ωB97M-V_eV": {"adiabatic ionisation energy": 7.69, "adiabatic electron affinity": 1.22}}, {"species": "CO", "name": "carbon monoxide", "spins": {"CO": "singlet", "CO⁺": "doublet"}, "in_ωB97M-V_eV": {"adiabatic ionisation energy": 14.21}, "notes": ["No form of CO⁻ was found that holds its electron and lies less than 1 eV above CO, in ωB97X-D3(BJ) and without zero-point energy."]}], "thresholds": [{"bond dissociation energy at 0 K": "RhMe(CO)3 → RhMe(CO)2 + CO", "eV": {"ωB97M-V": 1.39, "PBE0-D3(BJ)": 1.55, "r²SCAN-D4": 1.6, "B2GP-PLYP-D3(BJ)": 1.57, "CCSD(T)": 1.49}, "agreement": "They agree on its sign, and span 0.21 eV (15% of ωB97M-V's).", "of_which_eV": {"zero-point": -0.11, "spin–orbit": 0.0}}, {"dissociative ionisation": "e⁻ + RhMe(CO)3 → RhMe(CO)2⁺ + CO + 2 e⁻", "eV": {"ωB97M-V": 9.08, "PBE0-D3(BJ)": 9.43, "r²SCAN-D4": 9.68, "B2GP-PLYP-D3(BJ)": 9.62, "CCSD(T)": 9.36}, "agreement": "They agree on its sign, and span 0.60 eV (7% of ωB97M-V's).", "of_which_eV": {"zero-point": -0.08, "spin–orbit": -0.03}, "dissociation_energy_of_RhMe(CO)3⁺_into_these_in_ωB97M-V_eV": 1.03}, {"dissociative ionisation": "e⁻ + RhMe(CO)3 → RhMe(CO)2 + CO⁺ + 2 e⁻", "eV": {"ωB97M-V": 15.61, "PBE0-D3(BJ)": 15.53, "r²SCAN-D4": 15.44, "B2GP-PLYP-D3(BJ)": 15.6, "CCSD(T)": 15.49}, "agreement": "They agree on its sign, and span 0.17 eV (1% of ωB97M-V's).", "of_which_eV": {"zero-point": -0.1, "spin–orbit": 0.0}, "dissociation_energy_of_RhMe(CO)3⁺_into_these_in_ωB97M-V_eV": 7.56}, {"dissociative attachment": "e⁻ + RhMe(CO)3 → RhMe(CO)2⁻ + CO", "eV": {"ωB97M-V": 0.18, "PBE0-D3(BJ)": 0.2, "r²SCAN-D4": 0.11, "B2GP-PLYP-D3(BJ)": 0.05, "CCSD(T)": 0.06}, "agreement": "They leave its sign open, as one is within 0.05 eV of zero, and span 0.15 eV (83% of ωB97M-V's).", "of_which_eV": {"zero-point": -0.17, "spin–orbit": 0.0}, "dissociation_energy_of_RhMe(CO)3⁻_into_these_in_ωB97M-V_eV": 1.02}, {"ion pair": "e⁻ + RhMe(CO)3 → RhMe(CO)2⁻ + CO⁺ + e⁻", "eV": {"ωB97M-V": 14.39, "PBE0-D3(BJ)": 14.17, "r²SCAN-D4": 13.94, "B2GP-PLYP-D3(BJ)": 14.08, "CCSD(T)": 14.06}, "agreement": "They agree on its sign, and span 0.45 eV (3% of ωB97M-V's).", "of_which_eV": {"zero-point": -0.17, "spin–orbit": 0.0}}]}], "notes": ["In ωB97M-V the lowest dissociative ionisation here is e⁻ + RhMe(CO)3 → RhMe(CO)2⁺ + CO + 2 e⁻, at 9.08 eV. It's the lowest in the other methods too.", "In ωB97M-V the lowest dissociative attachment here is e⁻ + RhMe(CO)3 → RhMe(CO)2⁻ + CO, at 0.18 eV. Another is lower in PBE0-D3(BJ), r²SCAN-D4 and B2GP-PLYP-D3(BJ)."]}, "structures": [{"species": "RhMe(CO)3", "spin": "singlet", "spins_relaxed": ["singlet", "triplet"], "starts_relaxed": {"by the learned potential": 22, "by DFT": 2}, "in_ωB97X-D3(BJ)": {"parts": [{"part": "Rh", "count": 1, "Hirshfeld_charge_e": 0.18}, {"part": "Me", "count": 1, "distances_Å": {"Rh–C": 2.118}, "Hirshfeld_charge_e": -0.2}, {"part": "CO", "count": 1, "distances_Å": {"Rh–C": 1.921}, "Hirshfeld_charge_e": -0.04}, {"part": "CO", "count": 2, "distances_Å": {"Rh–C": 1.924}, "Hirshfeld_charge_e": 0.03}], "angles_degrees": {"C–Rh–C": [83, 85, 96, 168, 180]}, "zero_point_energy_eV": 1.655, "atoms_Å": "Rh 0.000 0.000 0.000; C 1.072 -1.036 -1.504; H 0.683 -0.765 -2.490; H 2.144 -0.839 -1.507; H 0.931 -2.112 -1.368; C -0.985 0.931 1.361; O -1.565 1.483 2.166; C 1.732 0.636 0.544; O 2.771 0.982 0.827; C -1.531 -0.838 -0.829; O -2.391 -1.355 -1.350"}}, {"species": "RhMe(CO)3⁺", "spin": "doublet", "⟨S²⟩_in_ωB97M-V": 0.75, "starts_relaxed": {"by the learned potential": 22, "by DFT": 3}, "in_ωB97X-D3(BJ)": {"parts": [{"part": "Rh", "count": 1, "Hirshfeld_charge_e": 0.51, "Hirshfeld_spin": 0.95}, {"part": "Me", "count": 1, "distances_Å": {"Rh–C": 2.076}, "Hirshfeld_charge_e": -0.03, "Hirshfeld_spin": 0.02}, {"part": "CO", "count": 1, "distances_Å": {"Rh–C": 2.098}, "Hirshfeld_charge_e": 0.15, "Hirshfeld_spin": 0.0}, {"part": "CO", "count": 2, "distances_Å": {"Rh–C": 1.991}, "Hirshfeld_charge_e": 0.18, "Hirshfeld_spin": 0.02}], "angles_degrees": {"C–Rh–C": [84, 85, 95, 96, 169, 179]}, "zero_point_energy_eV": 1.664, "atoms_Å": "Rh 0.000 0.000 0.000; C 1.047 -0.997 -1.490; H 0.574 -0.809 -2.454; H 2.089 -0.691 -1.547; H 0.998 -2.063 -1.257; C -1.070 0.979 1.516; O -1.636 1.500 2.328; C 1.785 0.675 0.567; O 2.805 1.032 0.855; C -1.592 -0.863 -0.847; O -2.453 -1.367 -1.352"}}, {"species": "RhMe(CO)3⁻", "spin": "doublet", "⟨S²⟩_in_ωB97M-V": 0.77, "starts_relaxed": {"by the learned potential": 18, "by DFT": 3}, "in_ωB97X-D3(BJ)": {"parts": [{"part": "Rh", "count": 1, "Hirshfeld_charge_e": 0.05, "Hirshfeld_spin": 0.14}, {"part": "Me", "count": 1, "distances_Å": {"Rh–C": 2.156}, "Hirshfeld_charge_e": -0.31, "Hirshfeld_spin": 0.05}, {"part": "CO", "count": 1, "distances_Å": {"Rh–C": 1.882}, "Hirshfeld_charge_e": -0.23, "Hirshfeld_spin": 0.17}, {"part": "CO", "count": 2, "distances_Å": {"Rh–C": 1.897}, "Hirshfeld_charge_e": -0.25, "Hirshfeld_spin": 0.32}], "angles_degrees": {"C–Rh–C": [85, 96, 167, 171]}, "zero_point_energy_eV": 1.611, "atoms_Å": "Rh 0.000 0.000 0.000; C 1.096 -0.990 -1.570; H 0.516 -1.042 -2.497; H 2.034 -0.475 -1.799; H 1.340 -2.014 -1.269; C -0.968 1.093 1.187; O -1.563 1.758 1.919; C 1.716 0.448 0.674; O 2.786 0.770 0.983; C -1.517 -0.831 -0.779; O -2.415 -1.286 -1.353"}}], "run_times": ["search over shapes, conformers and spins, with the learned potential OrbMol-v2, 2 runs (9 to 11 atoms): 31 to 37 s each on 4 vCPUs (AMD EPYC, Intel Xeon).", "ωB97X-D3(BJ) relaxations of a neutral species, with its vibrations, and its single points in four functionals and with spin–orbit coupling, and its ions at that structure, its Hartree–Fock orbitals and its dipole in small fields, in PySCF, 3 runs (7 to 11 atoms): 674 to 1,191 s each on 8 vCPUs (AMD EPYC).", "CCSD(T) in a quadruple-zeta basis, in PySCF, 12 runs (7 to 11 atoms): 339 to 9,350 s each on 32 vCPUs (AMD EPYC, Intel Xeon).", "search over the ions' shapes, conformers and spins, with the learned potential OrbMol-v2, 4 runs (4 to 11 atoms): 24 to 65 s each on 4 vCPUs (AMD EPYC).", "ωB97X-D3(BJ) relaxations of a cation, with its vibrations, and its single points in four functionals and with spin–orbit coupling, in PySCF, 3 runs (7 to 11 atoms): 638 to 1,171 s each on 8 vCPUs (AMD EPYC, Intel Xeon).", "ωB97X-D3(BJ) relaxations of an anion, with its vibrations, and its single points in four functionals and with spin–orbit coupling, in PySCF, 3 runs (7 to 11 atoms): 781 to 1,375 s each on 8 vCPUs (AMD EPYC, Intel Xeon).", "ωB97X-D3(BJ) relaxations of a neutral species, with its vibrations, and its single points in four functionals and with spin–orbit coupling, and its ions at that structure, its Hartree–Fock orbitals and its dipole in small fields, in PySCF, 2 runs (2 to 4 atoms): 21 to 35 s each on 4 vCPUs (AMD EPYC).", "CCSD(T) in a quadruple-zeta basis, in PySCF, 5 runs (2 to 4 atoms): 7 to 14 s each on 4 vCPUs (AMD EPYC).", "ωB97X-D3(BJ) relaxations of a cation, with its vibrations, and its single points in four functionals and with spin–orbit coupling, in PySCF, 2 runs (2 to 4 atoms): 17 to 26 s each on 4 vCPUs (AMD EPYC).", "ωB97X-D3(BJ) relaxations of an anion, with its vibrations, and its single points in four functionals and with spin–orbit coupling, in PySCF (4 atoms): 29 s on 4 vCPUs (AMD EPYC).", "CCSD(T) in a quadruple-zeta basis, in PySCF, 6 runs (9 atoms): 275 to 5,279 s each on 16 vCPUs (AMD EPYC, Intel Xeon).", "ωB97X-D3(BJ) relaxations of an anion, in PySCF (2 atoms): 14 s on 4 vCPUs (AMD EPYC)."]}